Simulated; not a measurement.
{"film": "amorphous In–Ga–Zn oxide (In:Ga:Zn = 3:2:1)", "defect": "one N in place of an O", "method": "Plane-wave PAW DFT in our DFT code, at the one k-point (¼, ¼, ¼) and at the film's own fixed lattice. r²SCAN found the structures, with the middle of a smooth cutoff at 330 eV in the searches and then at 540 eV. HSE06, DD-PBE0 and HISS are single points at those structures, at 510 eV. DD-PBE0 has 1/ε∞ = 0.267 of exact exchange, by the film's calculated ε∞, and HISS is a double range-separated hybrid. An even number of electrons was relaxed without spin, and then tested for a lower magnetic state in r²SCAN, but not in the hybrids. \"HSE06, relaxed\" is no single point, but has each structure converged again in HSE06. At each charge DFT relaxed starting structures about the site. Where a first round of those gave a form of the wanted sort, with an even number of electrons, a learned potential proposed more. The lowest form of that sort was taken, which needn't be the lowest in the cell. Where hops were searched, it then settled, step by step, into any lower minimum that it reaches with its charge kept, either over less than 0.2 eV or, if that minimum is no hop away, by a way no higher than its lowest hop. The film wasn't annealed about it. At −1 it's the ion N³⁻ at the chosen O's site, or within 2.5 Å of it. At 0 that N has one hole, and at +1 it's bonded to a neighbouring O, wherever the two then lie. A lone N with two holes, or one that is bonded to several O, wasn't searched. A single hole counts as trapped if two atoms have at least 0.45 of its spin in r²SCAN, by Hirshfeld's moments. r²SCAN tends to spread a hole, and to distort the film too little about it. It may find none where a hybrid would, and the hybrids' single points may bind one too weakly. That, or a missed form, would make the correlation energy U too low. A formation energy has the Fermi level at the same method's conduction edge, counts N from ½N₂ and O from ½O₂ at rest, and has Kumagai and Oba's correction for a charge's images. A level (q/q′) is the Fermi level at which those charges' lowest forms tie. Unless they say otherwise, levels are counted from the same method's conduction edge in the perfect cell, with its atoms at rest, so a positive one is in the band. The valence edge is that cell's highest filled level, and a level under it means that the holes would rather be in the band. Two charges' forms may lie at different places, and what is calculated from both then includes the energy of that move. A site that has no such form, as one that traps nothing, has no value. Two sites that lead to one form count once. Each quantity is over the sites that have it in all the methods shown, if there are at least four, and a method that lacks over a fifth of its sites isn't shown. Any groups are by the metals about the defect's anion, or for a level or a filling about the O that was taken out.", "film's_making": "The film is modelled by 8 cubic, periodic and stoichiometric cells of 174 atoms, with no surface and no hydrogen of their own. A learned potential cooled each from a melt, at 10 K/ps from 1,900 to 700 K, at no pressure. r²SCAN relaxed the cells to zero pressure, though a cube keeps a shear stress of about 1 GPa, and aged them: it put a vacancy (neutral, and +2) or a proton at each O, or a hydride beside each metal atom, relaxed, undid that and relaxed again, and kept any form that was over 0.04 eV lower with no O–O or metal–metal bond. A wider search can still find lower ones. A sputtered or ALD film isn't made so, and its structure may differ.", "known_errors": {"levels": "At 30 sites of ten such defects in three compositions, r²SCAN's search was repeated with up to twice the starts and other random shakes. Of their 55 forms, 51 kept their energy within 0.05 eV. The other four differed by 0.3 to 0.5 eV (20 to 35% of r²SCAN's mean gap), two each way, so a search can miss a lower form. In cells four times as large, relaxed again in r²SCAN at the lower cutoff and with no new search, 55 formation energies moved by 0.13 eV, and 39 levels by 0.12 (root mean squares; both about 9% of that gap). Those of charged added O, of two holes and of two trapped electrons moved by up to 0.5. At the same structures, 16 r²SCAN levels differed in VASP by 0.04 eV, and 47 formation energies by 0.08 (root mean squares; 3 and 6% of that gap). From each method's conduction edge, 27 two-electron levels of added O, and of N, F or Cl in an O's place, lay on average 0.60 eV higher in r²SCAN than in the RPA with G₀W₀'s edge, and 0.42 higher in HSE06 (20 and 14% of G₀W₀'s gap). DD-PBE0's and HISS's differed from the RPA's by 2 and 4% of it (root mean squares)."}, "lab_check": {"levels": "No energy or level of this defect in an amorphous film was compared with a measurement, so those and their trends with composition are unchecked. In crystals, the enthalpies of making Zn₃N₂, GaN and InN from their metals' oxides and N₂, with O₂ given off, were compared with measured ones, at 298 K and with r²SCAN's harmonic modes. HSE06's were 8% too low (0.39 eV for each N; a root mean square), which misses our bar of 0.2 eV, DD-PBE0's 8%, r²SCAN's 6% and HISS's 3%. HSE06's changes between metals were off by 22% of the measured changes, within our bar of 50%. In crystalline ZnO, the (0/−1) level's depth under the conduction edge was compared with a measured optical threshold. HSE06's was 45% too shallow (0.95 eV), which misses our bar of 0.3 eV, r²SCAN's 72%, DD-PBE0's 30% and HISS's 27%, though a threshold can overstate a level's depth. There HSE06 puts most of the neutral form's hole on N, as is observed. The level's change between oxides is unchecked. HSE06's gap of amorphous InGaZnO₄ is 21% under measured ones, and DD-PBE0's and HISS's are 8 to 9% over."}, "density_g/cm³": 6.15, "sites": "16 in 8 cells, each an O that was chosen at random, apart from its cell's others", "mean_gap_eV": {"r²SCAN": 1.33, "HSE06": 2.41, "DD-PBE0": 3.27, "HISS": 3.34, "HSE06, relaxed": 2.49}, "sites_with_a_form_from_r²SCAN's_search,_by_charge": {"+1": 16, "0": 16, "−1": 16}, "sites_with_both_even_charges,_by_the_stablest_at_the_conduction_edge": {"r²SCAN": {"−1": 14, "0": 1, "+1": 1}, "HSE06": {"−1": 15, "+1": 1}, "DD-PBE0": {"−1": 16}, "HISS": {"−1": 16}, "HSE06, relaxed": {"−1": 13}}, "the level (+1/−1) from the conduction edge, in eV": {"sites": 13, "mean": {"r²SCAN": -0.7, "HSE06": -0.87, "DD-PBE0": -1.25, "HISS": -1.31, "HSE06, relaxed": -0.91}, "standard_deviation": {"r²SCAN": 0.25, "HSE06": 0.26, "DD-PBE0": 0.26, "HISS": 0.27, "HSE06, relaxed": 0.26}, "least": {"r²SCAN": -1.14, "HSE06": -1.28, "DD-PBE0": -1.64, "HISS": -1.67, "HSE06, relaxed": -1.32}, "most": {"r²SCAN": -0.23, "HSE06": -0.36, "DD-PBE0": -0.73, "HISS": -0.77, "HSE06, relaxed": -0.4}}, "the level (+1/0) from the conduction edge, in eV": {"sites": 15, "mean": {"r²SCAN": -0.78, "HSE06": -0.81, "DD-PBE0": -1.2, "HISS": -1.38, "HSE06, relaxed": -0.84}, "standard_deviation": {"r²SCAN": 0.35, "HSE06": 0.36, "DD-PBE0": 0.36, "HISS": 0.39, "HSE06, relaxed": 0.35}, "least": {"r²SCAN": -1.24, "HSE06": -1.27, "DD-PBE0": -1.65, "HISS": -1.84, "HSE06, relaxed": -1.3}, "most": {"r²SCAN": 0.11, "HSE06": 0.1, "DD-PBE0": -0.29, "HISS": -0.43, "HSE06, relaxed": 0.04}}, "the level (0/−1) from the conduction edge, in eV": {"sites": 14, "mean": {"r²SCAN": -0.57, "HSE06": -0.87, "DD-PBE0": -1.23, "HISS": -1.18, "HSE06, relaxed": -0.92}, "standard_deviation": {"r²SCAN": 0.31, "HSE06": 0.32, "DD-PBE0": 0.32, "HISS": 0.34, "HSE06, relaxed": 0.32}, "least": {"r²SCAN": -1.04, "HSE06": -1.29, "DD-PBE0": -1.63, "HISS": -1.59, "HSE06, relaxed": -1.35}, "most": {"r²SCAN": 0.03, "HSE06": -0.2, "DD-PBE0": -0.55, "HISS": -0.47, "HSE06, relaxed": -0.25}, "HSE06's_mean_by_the_metals": {"In2Ga2": "-1.11 at 3 sites", "In2GaZn": "-0.97 at 3 sites"}}, "the level (+1/−1) over the valence edge, in eV": {"sites": 13, "mean": {"r²SCAN": 0.64, "HSE06": 1.55, "DD-PBE0": 2.04, "HISS": 2.05, "HSE06, relaxed": 1.59}, "standard_deviation": {"r²SCAN": 0.24, "HSE06": 0.26, "DD-PBE0": 0.26, "HISS": 0.28, "HSE06, relaxed": 0.25}, "least": {"r²SCAN": 0.31, "HSE06": 1.22, "DD-PBE0": 1.71, "HISS": 1.77, "HSE06, relaxed": 1.27}, "most": {"r²SCAN": 1.14, "HSE06": 2.1, "DD-PBE0": 2.59, "HISS": 2.63, "HSE06, relaxed": 2.13}}, "the level (+1/0) over the valence edge, in eV": {"sites": 15, "mean": {"r²SCAN": 0.55, "HSE06": 1.6, "DD-PBE0": 2.07, "HISS": 1.97, "HSE06, relaxed": 1.64}, "standard_deviation": {"r²SCAN": 0.33, "HSE06": 0.34, "DD-PBE0": 0.35, "HISS": 0.37, "HSE06, relaxed": 0.33}, "least": {"r²SCAN": 0.14, "HSE06": 1.22, "DD-PBE0": 1.68, "HISS": 1.56, "HSE06, relaxed": 1.28}, "most": {"r²SCAN": 1.43, "HSE06": 2.52, "DD-PBE0": 2.99, "HISS": 2.95, "HSE06, relaxed": 2.52}}, "the level (0/−1) over the valence edge, in eV": {"sites": 14, "mean": {"r²SCAN": 0.77, "HSE06": 1.55, "DD-PBE0": 2.05, "HISS": 2.18, "HSE06, relaxed": 1.59}, "standard_deviation": {"r²SCAN": 0.31, "HSE06": 0.34, "DD-PBE0": 0.34, "HISS": 0.37, "HSE06, relaxed": 0.33}, "least": {"r²SCAN": 0.41, "HSE06": 1.21, "DD-PBE0": 1.72, "HISS": 1.77, "HSE06, relaxed": 1.25}, "most": {"r²SCAN": 1.4, "HSE06": 2.26, "DD-PBE0": 2.77, "HISS": 2.93, "HSE06, relaxed": 2.27}, "HSE06's_mean_by_the_metals": {"In2Ga2": "1.32 at 3 sites", "In2GaZn": "1.46 at 3 sites"}}, "the correlation energy U, which is the second electron's level less the first's, in eV": {"sites": 13, "mean": {"r²SCAN": 0.3, "HSE06": 0.03, "DD-PBE0": 0.06, "HISS": 0.3, "HSE06, relaxed": 0.02}, "standard_deviation": {"r²SCAN": 0.29, "HSE06": 0.31, "DD-PBE0": 0.31, "HISS": 0.35, "HSE06, relaxed": 0.3}, "least": {"r²SCAN": -0.14, "HSE06": -0.48, "DD-PBE0": -0.45, "HISS": -0.29, "HSE06, relaxed": -0.46}, "most": {"r²SCAN": 0.9, "HSE06": 0.49, "DD-PBE0": 0.51, "HISS": 0.89, "HSE06, relaxed": 0.48}}, "the formation energy at charge +1, in eV": {"sites": 15, "mean": {"r²SCAN": 5.4, "HSE06": 5.5, "DD-PBE0": 5.9, "HISS": 6.15, "HSE06, relaxed": 5.53}, "standard_deviation": {"r²SCAN": 0.46, "HSE06": 0.46, "DD-PBE0": 0.47, "HISS": 0.51, "HSE06, relaxed": 0.46}, "least": {"r²SCAN": 4.3, "HSE06": 4.38, "DD-PBE0": 4.77, "HISS": 4.94, "HSE06, relaxed": 4.45}, "most": {"r²SCAN": 5.98, "HSE06": 6.17, "DD-PBE0": 6.58, "HISS": 6.92, "HSE06, relaxed": 6.19}}, "the formation energy at charge 0, in eV": {"sites": 16, "mean": {"r²SCAN": 4.6, "HSE06": 4.67, "DD-PBE0": 4.68, "HISS": 4.75, "HSE06, relaxed": 4.67}, "standard_deviation": {"r²SCAN": 0.2, "HSE06": 0.22, "DD-PBE0": 0.23, "HISS": 0.27, "HSE06, relaxed": 0.22}, "least": {"r²SCAN": 4.3, "HSE06": 4.36, "DD-PBE0": 4.36, "HISS": 4.4, "HSE06, relaxed": 4.35}, "most": {"r²SCAN": 4.99, "HSE06": 5.13, "DD-PBE0": 5.15, "HISS": 5.28, "HSE06, relaxed": 5.11}, "HSE06's_mean_by_the_metals": {"InGa2": "4.55 at 4 sites", "InGaZn": "4.55 at 4 sites"}}, "the formation energy at charge −1, in eV": {"sites": 14, "mean": {"r²SCAN": 4.02, "HSE06": 3.78, "DD-PBE0": 3.43, "HISS": 3.55, "HSE06, relaxed": 3.74}, "standard_deviation": {"r²SCAN": 0.32, "HSE06": 0.33, "DD-PBE0": 0.33, "HISS": 0.34, "HSE06, relaxed": 0.33}, "least": {"r²SCAN": 3.51, "HSE06": 3.29, "DD-PBE0": 2.95, "HISS": 3.04, "HSE06, relaxed": 3.24}, "most": {"r²SCAN": 4.58, "HSE06": 4.41, "DD-PBE0": 4.07, "HISS": 4.25, "HSE06, relaxed": 4.36}, "HSE06's_mean_by_the_metals": {"In2Ga2": "3.66 at 3 sites", "In2GaZn": "3.65 at 4 sites"}}, "the energy of filling the same site's vacancy from ½N₂, from charge 0 to −1, with electrons at the conduction edge, in eV": {"sites": 14, "mean": {"r²SCAN": 0.25, "HSE06": 0.21, "DD-PBE0": -0.19, "HISS": -0.47, "HSE06, relaxed": 0.16}, "standard_deviation": {"r²SCAN": 0.49, "HSE06": 0.49, "DD-PBE0": 0.49, "HISS": 0.51, "HSE06, relaxed": 0.49}, "least": {"r²SCAN": -0.68, "HSE06": -0.72, "DD-PBE0": -1.12, "HISS": -1.43, "HSE06, relaxed": -0.78}, "most": {"r²SCAN": 1.09, "HSE06": 1.01, "DD-PBE0": 0.61, "HISS": 0.35, "HSE06, relaxed": 0.97}, "HSE06's_mean_by_the_metals": {"In2Ga2": "0.04 at 3 sites", "In2GaZn": "-0.23 at 3 sites"}}, "the energy of filling the same site's vacancy from ½N₂, from charge +2 to −1, with electrons at the conduction edge, in eV": {"sites": 13, "mean": {"r²SCAN": 0.72, "HSE06": 0.34, "DD-PBE0": -0.78, "HISS": -0.95, "HSE06, relaxed": 0.22}, "standard_deviation": {"r²SCAN": 0.67, "HSE06": 0.65, "DD-PBE0": 0.65, "HISS": 0.67, "HSE06, relaxed": 0.66}, "least": {"r²SCAN": -0.34, "HSE06": -0.72, "DD-PBE0": -1.83, "HISS": -2.01, "HSE06, relaxed": -0.86}, "most": {"r²SCAN": 1.87, "HSE06": 1.59, "DD-PBE0": 0.48, "HISS": 0.38, "HSE06, relaxed": 1.53}}}